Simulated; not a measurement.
{"material": "amorphous SiO₂/largely crystalline HfO₂ with an oxide layer of Cs, at 3.6×10¹⁴ cations/cm²", "family": "thinner and thicker dipole layers between amorphous silica and largely crystalline hafnia", "design": {"dopant": "Cs", "codopant": null, "share": 50, "cations": 4}, "added_cations_1e14_per_cm2": {"Cs": 3.63}, "method": "Learned potentials made this structure. NEP89 quenched the two films, and PET-MAD relaxed them, and then, with every mass set to 25 u, melted the middle of the stack at 5000 K, held it at 3200 K for 4.5 ps, cooled it to 1400 K in 9 ps and then to 100 K, and relaxed it. r²SCAN at 500 eV (PAW, Γ point, dipole correction) then relaxed it for up to 12 steps, towards 0.12 eV/Å. Atoms tagged 0 stayed where the potentials put them, and those tagged 2 moved as one body. The undoped stacks' and crystalline oxides' values were calculated beforehand in the DFT code, with the same PAW files. A threshold shift is the vacuum step of a blank, which is the same stack with a layer of HfO₂, less this stack's. The blank's layer has as many cations as this one. What HSE06 adds to the blank is taken from a blank with eight. No cell was tested for whether bonds still join the silica to the hafnia.", "check_against_measurements": "At this dose the method failed its check. With La, Al and Y, mean shifts from the blank were 0.165 V off, where predicting no shift gives 0.166, though the three came out in the measured order. From the stack with no layer, which wasn't the check's zero, they were 0.05 V off. The measured values were interpolated or scaled from other doses, and the other elements and quantities are unchecked at this one. No measured shift was compared for Cs.", "limits": "There is no silicon channel, gate metal or fixed charge, and the layer was put at the interface by hand. The potentials have no explicit long-range electrostatics. PET-MAD's energies favour large dipoles more than r²SCAN's do, so it probably exaggerates differences between layers. The slab's free faces can set its gap. The melt's height is fixed by an assumed volume for each oxide, which the added thickness mostly repeats.", "note": "This is one small glass. Its step scatters from glass to glass by 0.6 to 1.2 V, depending on the layer, so only the mean of many is a prediction. A state's shares are as the DFT code divides it among the atoms, and another division would give other shares.", "zero_of_the_shifts": "The blank only adds HfO₂ to HfO₂, which should shift nothing, yet its vacuum step lies 0.21 ± 0.05 V from that of the stack with no layer, for an unknown cause. So the zero of these shifts is unsure by about that much, and those from the blank were mostly more negative than the measured ones.", "threshold_shift_of_all_cells_V": {"mean": -1.535, "standard_error": 0.116, "cells": 126, "mean_from_the_stack_with_no_layer": -1.317}, "r2SCAN": {"vacuum_step_hafnia_less_silica_eV": -1.461, "slab_gap_eV": 3.657, "highest_filled_state_shares": {"O": 0.93, "Si": 0.06, "Hf": 0.0, "Cs": 0.01}, "lowest_empty_state_shares": {"O": 0.5, "Si": 0.01, "Hf": 0.36, "Cs": 0.13}, "threshold_shift_V": 1.136, "largest_force_left_eV_per_angstrom": 0.097, "dopants": {"Cs": {"effective_coordination_number": 4.89, "oxygen_bond_angstrom": 3.156, "share_of_its_oxygens_on_Si": 0.62, "share_of_its_oxygens_on_Hf": 0.46}}, "Si_O_Si_bridges": 46, "oxygens_on_one_Si": 4, "O_O_bonds": 0}, "structure_from_the_learned_potentials": {"cell_angstrom": [10.5, 10.5, 29.0], "elements": "O Si O O O O Si O O O Si O O O Si O O Si O Si O Si O O O Si O Si Si O Si Si O O O O Si O O O O O Si O O O O O Si Si Si Si O O O O O O O O Si O O Si Si Si O O Si O Si O Hf O O O Hf Hf Hf O O O Hf Hf O O O Hf Hf O O Hf O O O O Hf O O Hf Hf Hf O O O O O O Hf O Hf O O O O O Hf O Hf Hf O Hf O Hf O O O O O O Hf O Hf O O O O O Hf Hf O O O O Cs O Cs O Cs Cs", "tags": "101011110110010110111010100010111101110000100001001010100100000101101100222222211122122112121111122112221122211121212121212121212211221212111211111111", "positions_angstrom": [[6.541, 2.611, 13.544], [9.276, 6.598, 8.952], [1.544, 9.943, 10.545], [2.996, 5.014, 5.234], [6.57, 2.374, 10.96], [8.491, 8.677, 12.124], [9.318, 4.632, 12.438], [0.088, 10.103, 12.708], [1.563, 6.036, 6.966], [8.75, 6.508, 10.47], [1.16, 9.14, 11.874], [9.256, 2.443, 7.519], [2.486, 1.594, 8.959], [8.134, 0.376, 13.493], [8.118, 1.306, 7.408], [8.715, 0.647, 10.992], [3.509, 6.326, 11.948], [5.619, 5.34, 8.506], [3.786, 0.608, 11.282], [2.768, 0.365, 10.002], [7.729, 4.39, 12.071], [3.418, 9.474, 7.489], [2.387, 8.656, 12.818], [8.483, 7.932, 8.433], [5.479, 0.22, 13.236], [4.455, 5.193, 5.937], [5.246, 6.572, 5.575], [1.819, 4.564, 6.302], [6.698, 1.052, 13.927], [4.248, 5.209, 7.595], [5.041, 10.172, 11.744], [1.106, 3.52, 10.416], [0.347, 7.804, 11.489], [10.407, 4.398, 11.254], [0.328, 7.123, 8.898], [4.33, 7.455, 14.263], [9.013, 10.236, 12.297], [2.603, 4.334, 10.583], [0.644, 3.569, 8.806], [4.739, 2.2, 7.652], [10.146, 8.079, 6.524], [4.772, 8.794, 6.913], [9.338, 7.333, 11.733], [6.522, 4.073, 7.986], [7.016, 1.912, 6.374], [3.622, 9.763, 9.091], [6.17, 6.789, 8.033], [6.283, 10.31, 10.734], [5.922, 2.996, 6.895], [5.887, 7.631, 6.66], [7.253, 1.041, 10.373], [8.675, 8.676, 7.008], [4.765, 8.602, 11.868], [8.685, 10.321, 7.056], [1.262, 2.129, 11.126], [0.257, 4.085, 6.199], [2.465, 3.141, 6.823], [9.279, 6.231, 12.917], [2.119, 8.528, 7.342], [7.323, 1.287, 8.823], [10.026, 3.853, 7.652], [3.101, 0.407, 6.756], [5.366, 3.873, 5.635], [3.778, 7.687, 12.808], [0.922, 7.451, 7.404], [6.425, 3.438, 12.154], [4.914, 4.079, 12.157], [9.201, 5.213, 8.053], [3.967, 5.008, 11.138], [5.124, 5.338, 10.027], [3.167, 1.871, 7.504], [7.318, 8.254, 6.17], [9.66, 2.38, 22.236], [8.305, 9.384, 23.696], [3.054, 5.88, 23.706], [8.304, 5.879, 23.698], [9.673, 5.879, 22.229], [7.003, 4.127, 23.335], [9.672, 9.381, 22.227], [9.463, 5.943, 20.1], [7.281, 2.558, 18.755], [7.062, 5.806, 19.153], [1.758, 7.629, 23.336], [7.01, 7.63, 23.327], [1.642, 5.846, 19.472], [8.246, 0.644, 21.746], [5.855, 2.382, 23.764], [0.312, 2.395, 18.418], [8.005, 7.469, 19.69], [2.996, 4.122, 21.755], [9.864, 2.305, 16.39], [1.75, 0.632, 23.343], [9.608, 4.215, 18.186], [4.178, 9.457, 20.178], [9.278, 0.598, 18.099], [10.354, 5.793, 16.236], [5.239, 9.546, 18.51], [0.602, 2.38, 23.766], [5.525, 4.128, 21.951], [7.802, 1.788, 16.92], [2.81, 4.036, 19.682], [4.42, 5.88, 22.234], [0.277, 4.127, 21.953], [5.865, 5.885, 23.756], [1.552, 2.368, 20.041], [1.848, 3.661, 17.905], [3.009, 7.632, 21.752], [5.524, 0.634, 21.951], [4.408, 2.381, 22.243], [3.954, 0.417, 18.035], [2.805, 0.718, 19.642], [4.051, 5.797, 20.071], [5.866, 9.378, 23.757], [9.396, 2.34, 20.1], [5.535, 7.632, 21.94], [9.276, 7.778, 18.152], [7.003, 0.633, 23.335], [6.684, 0.915, 15.505], [4.42, 9.382, 22.235], [0.243, 9.434, 18.6], [3.046, 2.383, 23.724], [2.894, 7.52, 19.54], [8.247, 4.121, 21.747], [9.444, 4.119, 15.738], [0.613, 5.884, 23.76], [1.697, 9.354, 19.932], [3.054, 9.383, 23.708], [6.79, 0.264, 17.954], [0.276, 0.634, 21.952], [2.995, 0.644, 21.757], [8.172, 4.168, 19.609], [4.255, 7.878, 18.032], [1.752, 4.127, 23.342], [8.297, 2.382, 23.715], [1.355, 7.836, 17.941], [0.287, 7.631, 21.943], [7.586, 3.689, 16.162], [8.26, 7.632, 21.742], [7.993, 0.519, 19.635], [0.099, 6.156, 18.176], [6.875, 9.144, 19.774], [0.612, 9.377, 23.759], [4.101, 2.444, 20.058], [1.303, 0.611, 18.098], [7.198, 7.974, 14.796], [9.708, 3.831, 13.783], [2.241, 2.361, 13.597], [9.407, 9.476, 20.131], [4.954, 5.21, 16.714], [2.689, 9.364, 15.713]]}, "structure_after_r2SCAN": {"cell_angstrom": [10.5, 10.5, 29.0], "elements": "O Si O O O O Si O O O Si O O O Si O O Si O Si O Si O O O Si O Si Si O Si Si O O O O Si O O O O O Si O O O O O Si Si Si Si O O O O O O O O Si O O Si Si Si O O Si O Si O Hf O O O Hf Hf Hf O O O Hf Hf O O O Hf Hf O O Hf O O O O Hf O O Hf Hf Hf O O O O O O Hf O Hf O O O O O Hf O Hf Hf O Hf O Hf O O O O O O Hf O Hf O O O O O Hf Hf O O O O Cs O Cs O Cs Cs", "tags": "101011110110010110111010100010111101110000100001001010100100000101101100222222211122122112121111122112221122211121212121212121212211221212111211111111", "positions_angstrom": [[6.472, 2.436, 13.614], [9.276, 6.598, 8.952], [1.502, 9.801, 10.483], [2.996, 5.014, 5.234], [6.498, 2.137, 11.039], [8.437, 8.477, 12.222], [9.301, 4.395, 12.53], [0.031, 9.972, 12.663], [1.563, 6.036, 6.966], [8.728, 6.404, 10.451], [1.095, 9.017, 11.814], [9.256, 2.443, 7.519], [2.486, 1.594, 8.959], [8.117, 0.25, 13.518], [8.118, 1.306, 7.408], [8.618, 0.397, 10.969], [3.461, 6.189, 11.965], [5.619, 5.34, 8.506], [3.722, 0.483, 11.311], [2.68, 0.353, 10.023], [7.733, 4.151, 12.082], [3.418, 9.474, 7.489], [2.305, 8.549, 12.781], [8.483, 7.932, 8.433], [5.501, 0.038, 13.148], [4.455, 5.193, 5.937], [5.246, 6.572, 5.575], [1.819, 4.564, 6.302], [6.65, 0.86, 13.942], [4.248, 5.209, 7.595], [4.986, 10.015, 11.675], [1.13, 3.356, 10.408], [0.285, 7.664, 11.488], [10.435, 4.099, 11.391], [0.328, 7.123, 8.898], [4.136, 7.352, 14.288], [8.939, 10.052, 12.313], [2.604, 4.177, 10.617], [0.644, 3.569, 8.806], [4.739, 2.2, 7.652], [10.146, 8.079, 6.524], [4.772, 8.794, 6.913], [9.294, 7.153, 11.768], [6.522, 4.073, 7.986], [7.016, 1.912, 6.374], [3.622, 9.763, 9.091], [6.17, 6.789, 8.033], [6.178, 10.125, 10.591], [5.922, 2.996, 6.895], [5.887, 7.631, 6.66], [7.181, 0.86, 10.338], [8.675, 8.676, 7.008], [4.695, 8.45, 11.858], [8.685, 10.321, 7.056], [1.335, 1.903, 11.016], [0.257, 4.085, 6.199], [2.465, 3.141, 6.823], [9.278, 6.015, 12.914], [2.119, 8.528, 7.342], [7.323, 1.287, 8.823], [10.026, 3.853, 7.652], [3.101, 0.407, 6.756], [5.366, 3.873, 5.635], [3.678, 7.577, 12.8], [0.922, 7.451, 7.404], [6.4, 3.241, 12.197], [4.931, 3.966, 12.146], [9.201, 5.213, 8.053], [3.967, 4.893, 11.144], [5.094, 5.285, 10.021], [3.167, 1.871, 7.504], [7.318, 8.254, 6.17], [9.048, 2.08, 22.506], [7.694, 9.084, 23.966], [2.443, 5.58, 23.976], [7.693, 5.579, 23.967], [9.061, 5.579, 22.499], [6.392, 3.827, 23.605], [9.061, 9.081, 22.497], [8.877, 5.642, 20.372], [6.739, 2.305, 18.94], [6.504, 5.513, 19.403], [1.146, 7.329, 23.606], [6.398, 7.33, 23.597], [1.059, 5.551, 19.776], [7.635, 0.344, 22.016], [5.244, 2.082, 24.034], [-0.237, 2.116, 18.703], [7.435, 7.177, 19.952], [2.385, 3.822, 22.025], [9.415, 2.002, 16.647], [1.139, 0.332, 23.613], [9.064, 3.913, 18.466], [3.608, 9.165, 20.421], [8.702, 0.303, 18.342], [9.88, 5.463, 16.506], [4.652, 9.262, 18.733], [-0.009, 2.08, 24.035], [4.914, 3.828, 22.221], [7.338, 1.495, 17.117], [2.244, 3.75, 19.957], [3.809, 5.58, 22.503], [-0.335, 3.827, 22.223], [5.253, 5.585, 24.026], [0.973, 2.089, 20.324], [1.289, 3.389, 18.185], [2.397, 7.332, 22.021], [4.913, 0.334, 22.221], [3.797, 2.081, 22.512], [3.353, 0.117, 18.274], [2.232, 0.422, 19.901], [3.473, 5.504, 20.332], [5.254, 9.078, 24.027], [8.796, 2.037, 20.368], [4.924, 7.332, 22.209], [8.723, 7.46, 18.42], [6.392, 0.333, 23.604], [6.543, 0.6, 15.511], [3.808, 9.082, 22.505], [-0.318, 9.127, 18.887], [2.435, 2.083, 23.994], [2.322, 7.228, 19.8], [7.636, 3.821, 22.017], [9.063, 3.786, 15.896], [0.002, 5.584, 24.03], [1.112, 9.046, 20.225], [2.442, 9.083, 23.977], [6.194, 0.016, 18.132], [-0.335, 0.334, 22.222], [2.384, 0.344, 22.026], [7.616, 3.864, 19.873], [3.693, 7.577, 18.279], [1.14, 3.827, 23.612], [7.685, 2.082, 23.985], [0.805, 7.528, 18.227], [-0.324, 7.331, 22.212], [7.196, 3.387, 16.296], [7.648, 7.332, 22.012], [7.401, 0.233, 19.856], [-0.456, 5.84, 18.457], [6.302, 8.858, 19.972], [0.001, 9.077, 24.028], [3.518, 2.14, 20.328], [0.72, 0.314, 18.407], [6.904, 7.778, 14.823], [9.555, 3.643, 13.944], [2.206, 2.108, 13.584], [8.811, 9.182, 20.388], [4.6, 4.888, 17.128], [2.12, 8.792, 15.835]]}, "run_times": ["melt and quench of 2 cells with the learned potential PET-MAD, 64 runs (150 atoms): 2,106 to 4,467 s each on 4 vCPUs (AMD EPYC, Intel Xeon).", "r²SCAN relaxation, 127 runs (150 atoms): 109 to 1,030 s each on 16 vCPUs (AMD EPYC, Intel Xeon).", "HSE06 single point, 4 runs (150 atoms): 405 to 669 s each on 16 vCPUs (AMD EPYC, Intel Xeon)."]}